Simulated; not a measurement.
{"formula": "LaSc2MgPt2", "space_group": "P-3m1", "property": "Bader charges", "method": {"name": "r²SCAN, with Bader's analysis of the density", "program": "our DFT code", "known_error": "In our tests on over 100 crystals, our DFT code's and VASP's mean charges of an element differed by 0.01 e in the median, and by about 0.3 e at most, in perchlorates, where our DFT code's match a calculation with all the electrons."}, "notes": ["A Bader charge is not an oxidation state: in a salt it's usually smaller, and in an alloy it also counts how the atoms share the space.", "Our own script averages the atoms' charges, and gives any maximum of the density on a bond between two like atoms of a non-metal or metalloid to those atoms.", "Electrons between the atoms, as in an electride, count as an atom's unless the density has a maximum there.", "The values leave out spin–orbit coupling."], "structure": {"cell": {"a": 4.745, "c": 6.773}, "sites": [["La", "1a", 0, 0, 0], ["Sc", "2d", "1/3", "2/3", 0.3371], ["Mg", "1b", 0, 0, 0.5], ["Pt", "2d", "1/3", "2/3", 0.7296]], "relaxed_in": "r²SCAN", "starting_structure": "a calculated one from the Alexandria database"}, "values": {"mean_charges_e": {"La": 1.41, "Sc": 1.47, "Mg": 1.38, "Pt": -2.86}, "mean_basin_volumes_Å3": {"La": 23.9, "Sc": 12.2, "Mg": 7.2, "Pt": 38.3}}, "ground_state": {"method": "r²SCAN", "program": "our DFT code", "energy_above_hull_meV_per_atom": 52, "magnetic_order": "none"}, "run_times": {"this_property": ["Our DFT code, r²SCAN single point with Bader charges (6 atoms, 864 k-points): 16 s on 4 vCPUs (AMD EPYC)."]}}